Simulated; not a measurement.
{"formula": "MnCo3As4", "space_group": "P2/m", "property": "relaxed structure and formation energy", "method": {"name": "r²SCAN", "program": "dft", "known_error": "On magnetic metals in our tests, it missed measured formation enthalpies by 0.08 eV per atom and volumes by 2% on average. Its competing phases and elements may have used one too. Put on one zero, their energies agreed within 0.13 meV per atom in nine of ten, but about one magnetic run in fifty ended in another state."}, "notes": ["A learned potential took the relaxation's first steps, and DFT finished it. No distortion of lower symmetry was looked for, except any that an order of spins or orbitals brings, so the crystal may be unstable against one.", "The hull is built from a list of measured and predicted phases of these elements, in the same method. Most of those were relaxed by a learned potential and then loosely by DFT, which in a few left the potential's cell as it was.", "In our tests the cohesive energies of 22 transition metals missed by 0.4 eV per atom on average, and a compound carries its elements' errors in proportion.", "The states at the Fermi level are averaged over about 0.1 eV.", "A label such as Co1 counts that element's sites, in the structure's order.", "r²SCAN puts the magnetic metals Cr, Fe and Co too low in energy beside many of their compounds, so one that has been made can seem unstable, most of all where that element is among its competing phases. In our tests, the formation energies of CoSb, Co₂P, Zr₂Co, HfCo₂, FeGe, FeSi and Cr₃Si lay about 0.1 to 0.2 eV per atom above measured ones, but those of Pt's alloys with Cr or Fe (CrPt₃, FePt, FePt₃ and Fe₃Pt) lay about as far below.", "r²SCAN can give a metal moments that are too large, or that the real one lacks, and can choose the wrong order."], "caution": "Some of these results are doubtful; see the notes after them.", "structure": {"cell": {"a": 5.144, "b": 3.639, "c": 6.24, "beta": 90.21}, "sites": [["Mn", "1a", 0, 0, 0], ["Co", "1d", 0.5, 0, 0], ["Co", "1f", 0, 0.5, 0.5], ["Co", "1h", 0.5, 0.5, 0.5], ["As", "2m", 0.2652, 0, 0.6546], ["As", "2n", 0.2784, 0.5, 0.1724]], "relaxed_in": "r²SCAN", "before_relaxation": {"source": "a calculated one from the Open Quantum Materials Database", "space_group": "Pm", "cell": {"a": 5.285, "b": 3.45, "c": 5.89, "beta": 90.25}, "sites": [["Mn", "1a", 0, 0, 0], ["Co", "1a", 0.4989, 0, 0.103], ["Co", "1b", 0.4961, 0.5, 0.5059], ["Co", "1b", 0.9979, 0.5, 0.6024], ["As", "1a", 0.1941, 0, 0.3863], ["As", "1a", 0.7007, 0, 0.7147], ["As", "1b", 0.2985, 0.5, 0.8891], ["As", "1b", 0.7949, 0.5, 0.2187]]}}, "values": {"formation_energy_eV_per_atom": -0.218, "energy_above_hull_meV_per_atom": 62, "cohesive_energy_eV_per_atom": 3.83, "band_gap_eV": 0.0, "states_at_fermi_level_per_eV_per_atom": 0.4, "unenhanced_sommerfeld_coefficient_mJ_per_K2_per_mol_of_atoms": 0.94, "density_g_per_cm3": 7.56, "volume_Å3_per_atom": 14.6, "magnetic_order": "ferromagnetic", "kind_of_order_is_decided_in_this_method": true, "net_moment_μB_per_formula_unit": 5.75, "dimensions_of_bonding": 3, "is_polar": false, "nearest_neighbours_Å": {"Co–As": 2.34, "Mn–As": 2.55}, "neighbours": {"Mn": "6 As at 2.55 Å and 2 Co at 2.57 Å [MnAs₆ octahedron, angles 87 to 93°]", "Co1": "6 As (4 at 2.40 and 2 at 2.47 Å) and 2 Mn at 2.57 Å [CoAs₆ octahedron, angles 81 to 99°]", "Co2": "6 As (4 at 2.47 and 2 at 2.50 Å) and 2 Co at 2.57 Å [CoAs₆ octahedron, angles 85 to 95°]", "Co3": "6 As (2 at 2.34 and 4 at 2.39 Å) and 2 Co at 2.57 Å [CoAs₆ octahedron, angles 81 to 99°]", "As1": "5 Co (2 at 2.39 and 3 at 2.47 Å) and 1 Mn at 2.55 Å", "As2": "4 Co (1 at 2.34, 2 at 2.40 and 1 at 2.50 Å) and 2 Mn at 2.55 Å"}, "shortest_distances_of_other_pairs_Å": {"Mn–Mn": 3.64}, "lowest_mixture_of_other_formulas": [{"formula": "CoAs2", "space_group": "P2_1/c", "share_of_atoms": 0.562, "formation_energy_eV_per_atom": -0.277, "structure_is_from": "the Materials Project"}, {"formula": "MnCoAs", "space_group": "P4/nmm", "share_of_atoms": 0.375, "formation_energy_eV_per_atom": -0.332, "structure_is_by_analogy": true}, {"formula": "Co", "share_of_atoms": 0.062}], "energy_above_that_mixture_meV_per_atom": 62}, "notes_on_the_results": {"notes": ["The crystal's relaxation moved far from the starting structure.", "The crystal's relaxation began in space group Pm with 8 atoms in the primitive cell, and ended within 0.03 Å of the higher symmetry of space group P2/m.", "Through its 6 As, Mn shares faces with 2 Co, edges with 2 Mn and 4 Co, and corners with 12 Co. Through its 6 As, Co1 shares faces with 2 Mn, edges with 6 Co, and corners with 4 Mn and 8 Co (Co–As–Co 128 to 130°). Through its 6 As, Co2 shares faces with 2 Co, edges with 4 Mn and 2 Co, and corners with 12 Co (Co–As–Co 128 to 133°). Through its 6 As, Co3 shares faces with 2 Co, edges with 6 Co, and corners with 8 Mn and 4 Co (Co–As–Co 133°).", "The formation energy is relative to antiferromagnetic δ-Mn (lower in r²SCAN than its usual form), ferromagnetic fcc Co (lower in r²SCAN than its usual form) and black As (not its usual form).", "No other structure of this formula was found to lie lower."]}, "run_times": {"relaxation_and_ground_state": ["The learned potential PET-OMat, first guess at the structure, which DFT may not use (8 atoms): 8 s on 4 vCPUs (Intel Xeon).", "r²SCAN single point (8 atoms, 90 k-points, spin-polarised): 4.2 min on 4 vCPUs (AMD EPYC).", "r²SCAN single point, 29 runs (spin-polarised, light settings): from 43 s (8 atoms, 400 k-points) to 10 min (16 atoms, 192 k-points) on 16 vCPUs, summing to 69 min.", "r²SCAN relaxation, 6 runs: from 20 s (8 atoms, 336 k-points, 7 steps) to 76 s (16 atoms, 180 k-points, spin-polarised, 8 steps) on 16 vCPUs (AMD EPYC), summing to 4.6 min.", "r²SCAN single point (8 atoms, 400 k-points, light settings): 29 s on 4 vCPUs (AMD EPYC).", "r²SCAN single point, 20 runs (spin-polarised): from 14 s (8 atoms, 384 k-points, light settings) to 51 s (16 atoms, 192 k-points, light settings) on 16 vCPUs, summing to 9.1 min.", "r²SCAN single point with band energies (8 atoms, 720 k-points, bands at 514 k-points, spin-polarised): 62 s on 16 vCPUs (AMD EPYC).", "Together these used 23 vCPU-hours."]}}